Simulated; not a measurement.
{"title": "Hf dissolved in Ir", "series": ["Guests in Ir, on the host's site", "Hf in elemental metals, on the host's site"], "method": "Plane-wave PAW DFT in our DFT code, in a neutral periodic cell of the ideal crystal, of fixed size, at 0 K, with no zero-point energy or spin–orbit coupling. The learned potential PET-OMat-S 1.0 proposed starting structures, and gives none of the values. r²SCAN relaxed them with quicker settings: a 2×2×2 k-mesh, a smearing of 0.2 eV, coarser grids, larger cores for a host's late metals, and plane waves that fade out around 390 eV. r²SCAN's energies are single points at those structures, on a 6×6×6 mesh (interpolated from a coarser one) with that cutoff at 570 eV and a search for lower electronic and magnetic states, and are extrapolated from a smearing of 0.1 eV to none. PBEsol, RPBE and optB86b-vdW gave single points on the coarse mesh, with spin only where r²SCAN has moments and with those structures stretched to each one's own lattice, and take r²SCAN's correction for the mesh.", "definitions": "A solution energy is that of putting one guest atom in the crystal, and is positive where that costs energy. The guest comes from hexagonal close-packed Hf. A removed host atom joins the host. A relaxation volume is by how much the defect would swell a free crystal, from the cell's pressure. The strain energy is roughly what that swelling would take off the solution energy, and hasn't been taken off. A route's highest saddle includes the making of any vacancy, and so is its activation energy in equilibrium, along its easiest direction. Routes and sites that aren't listed aren't compared, and may be lower.", "known_errors": "These solution energies haven't been checked against measurements. In metals, solutes' activation energies by vacancies were on average 6% off the measured ones, and their differences 74%. That misses our mark for the differences. In tests, a final mesh 1.6 times as dense moved 9 solution energies by 0.03 eV on average (0.9% of their size, and 0.06 eV at most). Cells of twice the size moved 15 solution energies by 0.05 eV on average (1.4% of their size, and 0.19 eV at most). VASP in our DFT code's place moved 9 solution energies by 0.01 eV on average (0.3% of their size, and 0.03 eV at most).", "host": {"name": "Ir", "structure": "face-centred cubic", "space_group": "Fm-3m (225)", "r²SCAN lattice constants, Å": [3.845, 3.845, 3.845], "r²SCAN bulk modulus, GPa": 377, "supercell": "108 sites, at least 11.53 Å from their images"}, "sites": {"on the Ir site": {"solution energy, eV": {"r²SCAN": -2.66, "PBEsol": -2.46, "RPBE": -2.42, "optB86b-vdW": -2.55}, "agreement": "r²SCAN, PBEsol, RPBE and optB86b-vdW put it from -2.66 to -2.42 eV, a spread of 9% of r²SCAN's value.", "in r²SCAN": {"guest's nearest atoms' distances, Å": {"Ir": [2.74, 2.74, 2.74, 2.74, 2.74, 2.74, 2.74, 2.74, 2.74, 2.74, 2.74, 2.74]}, "guest's Bader charge, e": 1.85, "guest's Bader volume, Å³": 10.4, "guest's moment, μB": 0.0, "relaxation volume, Å³": 4.7, "those distances in the perfect crystal, Å": {"Ir": [2.72, 2.72, 2.72, 2.72, 2.72, 2.72, 2.72, 2.72, 2.72, 2.72, 2.72, 2.72]}, "guest's distance from the site, Å": 0.0, "largest move of a host atom, Å": 0.03, "strain energy of the fixed cell, eV": 0.02, "atoms around the guest (x y z from it, Å)": "Ir 1.94 1.94 0.00; Ir 0.00 1.94 1.94; Ir 1.94 0.00 1.94; Ir 0.00 1.94 -1.94; Ir 1.94 0.00 -1.94; Ir 1.94 -1.94 0.00; Ir -1.94 1.94 0.00; Ir -1.94 0.00 1.94; Ir 0.00 -1.94 1.94; Ir 0.00 -1.94 -1.94; Ir -1.94 0.00 -1.94; Ir -1.94 -1.94 0.00"}}}, "compared": {"each route's highest saddle over the guest on its lowest site, eV": {"by vacancies": {"r²SCAN": 4.17, "PBEsol": 4.53, "RPBE": 3.8, "optB86b-vdW": 4.21}}}, "run_times": ["r²SCAN relaxation of the perfect supercell, in our DFT code (108 atoms): 62 s on 16 vCPUs (AMD EPYC).", "r²SCAN single points at the full cutoff, on the fine mesh with a search for lower electronic states, and on the coarse mesh, in our DFT code, 2 runs (108 atoms): 1,034 to 4,439 s each on 16 vCPUs (AMD EPYC, Intel Xeon).", "single points in PBEsol, RPBE, optB86b-vdW, in our DFT code, 2 runs (108 atoms): 226 to 914 s each on 8 vCPUs (AMD EPYC, Intel Xeon).", "relaxations of a reference crystal or molecule in each functional, in our DFT code, 4 runs (1 to 2 atoms): 8 to 38 s each on 8 vCPUs (AMD EPYC).", "a search for single sites' forms with the learned potential PET-OMat-S 1.0, which only proposes structures (108 atoms): 41 s on 4 vCPUs (Intel Xeon).", "r²SCAN relaxations of one site, in our DFT code (108 atoms): 215 s on 8 vCPUs (Intel Xeon)."]}